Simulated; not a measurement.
{"formula": "Cu2HgIn2S5", "space_group": "Cm", "property": "surface energy and work function", "of": {"face": "(0 0 1)", "terminations": ["Cu, with S at 0.74 Å beneath it as cut", "S, with Cu at 0.66 Å beneath it as cut"]}, "method": {"name": "r²SCAN on a slab", "program": "dft", "known_error": "In our r²SCAN tests, work functions were 0.2 eV too low on average and up to 0.7 (37 faces of 16 crystals), and five elements' mean surface energies within 21% of measurement; compounds' are untested."}, "notes": ["The surface stress is rough: in our test on one face of a metal, it went from 0.8 to 1.9 N/m with the mesh and the thickness.", "The cut breaks 7.3 Cu–S (2.31 to 2.32 Å) and 4.9 Hg–S (2.57 Å) bonds per nm², for the two new faces together.", "The slab's two sides differ, so its energy and stress are their means, and any pair of numbers is in the order of the terminations.", "The slab is bare and stoichiometric. A learned potential (PET-OMat) chose its cut and starting positions, from which r²SCAN relaxed it, with its middle held. A reconstruction may have been missed, and no other thickness was tried.", "The values leave out spin–orbit coupling.", "The remaining notes are on the crystal's structure and ground state.", "r²SCAN puts Cu's and Ag's filled d levels too high, so such a compound's gap is typically 0.6 to 1.1 eV too narrow, and can close."], "caution": "Some of these results are doubtful; see the notes after them.", "structure": {"cell": {"a": 20.693, "b": 3.966, "c": 5.594, "beta": 105.4}, "sites": [["Cu", "2a", 0, 0, 0], ["Cu", "2a", 0.1904, 0, 0.1943], ["Hg", "2a", 0.4031, 0, 0.4162], ["In", "2a", 0.5949, 0, 0.6054], ["In", "2a", 0.7924, 0, 0.8068], ["S", "2a", 0.0946, 0, 0.3321], ["S", "2a", 0.2857, 0, 0.526], ["S", "2a", 0.4997, 0, 0.7936], ["S", "2a", 0.6939, 0, 0.9818], ["S", "2a", 0.9012, 0, 0.1216]], "relaxed_in": "r²SCAN", "starting_structure": "a calculated one, made by putting other elements into a structure from the Materials Project or the Crystallography Open Database and relaxing it with the learned potential PET-OMat", "slab": {"atoms": 60, "thickness_A": 16.2, "surface_cell": {"a": 7.93, "b": 10.53, "gamma": 79.2}}}, "values": {"mean_surface_energy_J_per_m2": 0.52, "work_function_eV": [4.76, 5.78], "mean_tensile_surface_stress_averaged_over_directions_N_per_m": 0.5, "outer_atoms_move_out_from_slab_middle_A": [{"Cu": -1.13}, {"S": -0.08}]}, "ground_state": {"method": "r²SCAN", "program": "dft", "energy_above_hull_meV_per_atom": 13, "magnetic_order": "none"}, "notes_on_the_results": {"notes": ["Relaxing forms new S–S bonds of 2.20 Å, and doubles the face's cell.", "It moves Hg atoms by up to 3.2 Å, so the values are of a face that has rearranged, and may no longer end as it was cut.", "Another cut of this face gives 0.46 J/m², as the mean of its two sides."]}, "run_times": {"this_property": ["The learned potential PET-OMat, first guess at the structure, which DFT may not use (10 atoms): 10 s on 4 vCPUs (AMD EPYC).", "The learned potential PET-OMat, screening and relaxations of candidate slabs, 3 runs (at most 112 atoms): from 41 s (1 face) to 5.9 min (14 faces) on 16 vCPUs, summing to 8.0 min.", "r²SCAN relaxation in a fixed cell, 5 runs (cell with vacuum): from 43 s (20 atoms, 70 k-points, 5 steps) to 17 min (60 atoms, 20 k-points, 29 steps) on 16 vCPUs (AMD EPYC), summing to 28 min.", "r²SCAN single point, 9 runs: from 46 s (10 atoms, 980 k-points) to 4.1 min (60 atoms, 42 k-points, cell with vacuum) on 16 vCPUs (AMD EPYC), summing to 20 min.", "r²SCAN single point with band energies (60 atoms, 42 k-points, bands at 17 k-points, cell with vacuum): 5.3 min on 16 vCPUs (AMD EPYC).", "Together these used 16 vCPU-hours.", "These runs were for 5 cuts of its faces together."]}}